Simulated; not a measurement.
{"formula": "K3FeAs2O6", "space_group": "P-3m1", "property": "effective masses", "method": {"name": "r²SCAN+U without spin–orbit coupling or phonons, as the bare bands' conductivity masses, averaged over each edge's carriers at 300 K", "program": "The DFT code and BoltzTraP2 26.3.1"}, "notes": ["A carrier's mass is the harmonic mean over directions.", "The distance to the next band is the least at one k-point, among the states within 0.1 eV of the edge.", "The masses are averaged over magnetic domains.", "The moments are held in their order, which a real crystal may have lost at 300 K. Another order, even of nearly the same energy, can halve or double a heavy mass.", "Values are capped at 50 mₑ. A heavier mass is only rough, and the interpolation's noise can make it far too light.", "These masses can depend strongly on the U, and with the same U two codes differed by a quarter in one of our tests. Real carriers in such a crystal may hop as small polarons, which are left out.", "The remaining notes are on the crystal's structure and ground state.", "In our tests on oxides, the gap in r²SCAN with a U missed measured ones by 0.5 eV on average, and was about as often too wide as too narrow.", "r²SCAN+U can choose the wrong magnetic order, or give one to a crystal that really has none."], "caution": "Some of these results are doubtful; see the notes after them.", "values": {"electron_mass_mₑ": 6.3, "electron_masses_by_direction_mₑ": {"in the ab plane": 4.3, "along c": "over 50"}, "electron_density_of_states_mass_mₑ": 7.1, "effective_density_of_conduction_states_at_300_K_per_cm3": 4.7e+20, "distance_to_the_next_conduction_band_of_its_spin_eV": 0.01, "hole_mass_mₑ": 1.4, "hole_masses_by_direction_mₑ": {"in the ab plane": 1.3, "along c": 2.0}, "hole_density_of_states_mass_mₑ": 1.4, "effective_density_of_valence_states_at_300_K_per_cm3": 4.1e+19, "distance_to_the_next_valence_band_of_its_spin_eV": 0.42}, "structure": {"cell": {"a": 5.609, "c": 6.875}, "sites": [["K", "1a", 0, 0, 0], ["K", "2d", "1/3", "2/3", 0.3324], ["Fe", "1b", 0, 0, 0.5], ["As", "2d", "1/3", "2/3", 0.7884], ["O", "6i", 0.1702, 0.8298, 0.6772]], "relaxed_in": "r²SCAN+U (U = 2.5 eV on Fe)", "starting_structure": "a calculated one from the Alexandria database"}, "ground_state": {"method": "r²SCAN+U", "program": "dft", "energy_above_hull_meV_per_atom": 32, "magnetic_order": "antiferromagnetic"}, "notes_on_the_results": {"notes": ["Electrons: 4.35 mₑ in the ab plane and 52 along c, with a harmonic mean of 6.26. Their density-of-states mass, with all bands and valleys, is 7.09 mₑ. At the edge's own wavevector, the next band of its spin lies 0.07 eV higher. Among the states within 0.1 eV of the edge, that vertical distance falls to about 0.01 eV.", "The magnetic cell is twice as large as the crystal's primitive cell. That folds the bands, so the next band can be the same one, brought from another wavevector."], "on_the_method": {"known_error": "We have no test on magnets or on bands as narrow as its electrons', whose masses depend strongly on the functional and the U, and whose real carriers often hop as small polarons."}}, "run_times": {"this_property": ["r²SCAN+U single point with band energies, 5 runs (24 atoms, 144 k-points, spin-polarised): from 42 s (bands at 46 k-points) to 87 s (bands at 281 k-points) on 16 vCPUs, summing to 5.5 min.", "BoltzTraP2, band interpolation and Boltzmann transport (24 atoms, 10 bands, 559 irreducible k-points): 5 s on 4 vCPUs (AMD EPYC).", "Together these used 88 vCPU-minutes."]}}